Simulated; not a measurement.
{"formula": "Sr3AsCl3", "space_group": "Pm-3m", "property": "Bader charges", "method": {"name": "r²SCAN+rVV10, with Bader's analysis of the density", "program": "our DFT code", "known_error": "In our tests on over 100 crystals, our DFT code's and VASP's mean charges of an element differed by 0.01 e in the median, and by about 0.3 e at most, in perchlorates, where our DFT code's match a calculation with all the electrons."}, "notes": ["A Bader charge is not an oxidation state: in a salt it's usually smaller, and in an alloy it also counts how the atoms share the space.", "Our own script averages the atoms' charges, and gives any maximum of the density on a bond between two like atoms of a non-metal or metalloid to those atoms.", "The remaining notes are on the crystal's structure and ground state.", "The gap in r²SCAN+rVV10 is typically 20 to 30% too narrow, by our tests."], "values": {"mean_charges_e": {"Sr": 1.53, "As": -2.01, "Cl": -0.86}, "mean_basin_volumes_Å3": {"Sr": 19.7, "As": 45.2, "Cl": 37.5}}, "structure": {"cell": {"a": 6.053}, "sites": [["Sr", "3c", 0, 0.5, 0.5], ["As", "1b", 0.5, 0.5, 0.5], ["Cl", "3d", 0.5, 0, 0]], "relaxed_in": "r²SCAN+rVV10", "starting_structure": "a calculated one, made by putting other elements into a structure from the Materials Project or the Crystallography Open Database and relaxing it with the learned potential PET-OMat"}, "ground_state": {"method": "r²SCAN+rVV10", "program": "our DFT code", "energy_above_hull_meV_per_atom": 17, "magnetic_order": "none"}, "notes_on_the_results": {"notes": ["The basins leave out 2% of the cell, where the density is under 0.001 electrons per bohr³."]}, "run_times": {"this_property": ["Our DFT code, r²SCAN+rVV10 single point with Bader charges (7 atoms, 256 k-points): 16 s on 4 vCPUs (Intel Xeon)."]}}